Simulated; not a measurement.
{"formula": "MgCdSe2", "space_group": "P3m1", "property": "spin–orbit splittings at the band edges", "method": {"name": "r²SCAN with spin–orbit coupling", "program": "dft", "known_error": "In our tests on 11 semiconductors with no atom heavier than tellurium, r²SCAN's split-off energies were typically 5% under the measured ones (in Carrier and Wei, arXiv:cond-mat/0403409), while its gaps are usually too narrow, and its spin splittings have had only one test against measurement (Sakano et al., arXiv:1205.3005)."}, "notes": ["The bands, and so the gap, were made self-consistent with spin–orbit coupling, with no atom moved.", "The remaining notes are on the crystal's structure and ground state.", "The gap in r²SCAN+rVV10 is typically 20 to 30% too narrow, by our tests."], "structure": {"cell": {"a": 4.262, "c": 6.922}, "sites": [["Mg", "1a", 0, 0, 0], ["Cd", "1b", "1/3", "2/3", 0.4932], ["Se", "1a", 0, 0, 0.6285], ["Se", "1b", "1/3", "2/3", 0.1111]], "relaxed_in": "r²SCAN+rVV10", "starting_structure": "a calculated one from the Open Quantum Materials Database"}, "values": {"r²SCAN_gap_without_the_coupling_eV": 1.95, "r²SCAN_gap_with_the_coupling_eV": 1.84, "valence_top_at": "Γ", "conduction_bottom_at": "Γ", "valence_split_off_energy_eV": 0.34, "valence_spin_splitting_meV": 0, "valence_spin_splitting_coefficient_α_eV_Å": "under 0.05", "conduction_spin_splitting_meV": 0, "conduction_spin_splitting_coefficient_α_eV_Å": 0.09}, "ground_state": {"method": "r²SCAN+rVV10", "program": "dft", "energy_above_hull_meV_per_atom": 13, "magnetic_order": "none"}, "notes_on_the_results": {"notes": ["Without the coupling, the valence edge at Γ has three levels within 194 meV. With it, the second pair of levels there lies 110 meV lower than the first, and the third 434 meV lower. That fits one threefold level which the crystal field has split, with a split-off energy of 338 meV, though the levels' orbitals weren't examined.", "Without the coupling, the conduction edge isn't a threefold level that lies clear of the other bands, so it gets no split-off energy.", "Spins at the valence edge: the band's two branches lie within 1 meV of each other. Near Γ they have no splitting that is linear in k, or one with a coefficient under 0.05 eV Å.", "Spins at the conduction edge: the band's two branches lie within 1 meV of each other. Near Γ they part by 2αk, with a linear coefficient α of 0.09 eV Å across [0 0 1] and next to nothing along it. The spins circle round the point at right angles to k, in Rashba's pattern. Their component along any one axis makes up at most 50% of their squared length, with each direction of k weighted by its splitting squared. By the same measure, Rashba's pattern makes up 100%."]}, "run_times": {"this_property": ["r²SCAN single point, 2 runs (4 atoms): 7 s (108 k-points) and 9 s (450 k-points) on 4 vCPUs (AMD EPYC).", "r²SCAN single point with band energies, 2 runs (4 atoms, 108 k-points): 6 s (bands at 3 k-points) and 8 s (bands at 69 k-points) on 4 vCPUs (AMD EPYC).", "r²SCAN+SOC single point with band energies (4 atoms, 108 k-points, with a search for the band edges over many further k-points): 10 s on 16 vCPUs (AMD EPYC).", "Together these used 4.7 vCPU-minutes."]}}